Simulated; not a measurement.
{"formula": "La2SnS5", "space_group": "Pbam", "property": "orbital make-up of the electronic states", "method": {"name": "r²SCAN, with Löwdin's projections of the states", "program": "our DFT code", "known_error": "In our tests on 61 crystals, our DFT code and VASP agreed within 0.05 eV on a centre and 1 point on a share nine times in ten, but another choice of orbitals often changes a share by 10 to 60% of itself, and typically moves a centre by 0.1 eV, or by 0.3 for an early metal's d and 0.7 for a metal's p."}, "notes": ["Our DFT code projects the states on free atoms' orbitals, made orthogonal by Löwdin's method, and our own script averages over energy, so counts and shares are approximate.", "A shell's centre is the mean energy of the middle 80% of its filled states, over all its element's atoms, and its marks are the means around their 10% and 90% points. Its count includes its share of the bonds, so a formally empty shell has one too.", "Energies are from the valence-band top, and states are counted down to −12 eV, or −17 for La 5d, Sn 5s, Sn 5p and S 3p. A shell may have gaps between its marks, so its centre is a mean and needn't be a level. Weight in a distant band can pull a mark far out, and the centre too.", "The shares of the highest filled and the lowest empty state are means over any states that are degenerate with them. Those within 0.3 eV can differ, since a flatter band nearby can outweigh that state.", "The rest of the states lies in shells that aren't named, such as most elements' outer s, or in no orbital, as between the atoms. Most metals' empty p shells aren't projected on, so their neighbours' counts and shares take in part of that weight.", "The d shell of La is wide enough to take in part of the neighbours' states, so its weight in the filled states can be too high.", "The f shell of La is empty in the free atom, so its count is mixed in from other states, and its weight in the filled states depends much on the projection.", "r²SCAN puts the empty f levels of La too low, so their share of the lowest empty states can be too high.", "These states are calculated without spin–orbit coupling, which would split Sn 5p.", "The remaining notes are on the crystal's structure and ground state.", "The ground state's two gaps alone don't show whether spin–orbit coupling has inverted the bands."], "caution": "The crystal's structure or ground state is in some doubt; see the notes after the results.", "structure": {"cell": {"a": 7.979, "b": 11.352, "c": 4.024}, "sites": [["La", "4g", 0.0741, 0.3312, 0], ["Sn", "2b", 0, 0, 0.5], ["S", "2d", 0, 0.5, 0.5], ["S", "4g", 0.1866, 0.0697, 0], ["S", "4h", 0.1432, 0.7987, 0.5]], "relaxed_in": "r²SCAN", "starting_structure": "a calculated one from the Materials Project"}, "values": {"filled_shells": {"La 5d": {"electrons_per_atom": 1.7, "centre_eV": null, "lower_mark_eV": null, "upper_mark_eV": -1.8}, "La 4f": {"electrons_per_atom": 0.2, "centre_eV": -2.0, "lower_mark_eV": -3.9, "upper_mark_eV": -0.7}, "Sn 5s": {"electrons_per_atom": 1.2, "centre_eV": -8.11, "lower_mark_eV": -13.6, "upper_mark_eV": -5.1}, "Sn 5p": {"electrons_per_atom": 1.9, "centre_eV": null, "lower_mark_eV": null, "upper_mark_eV": -2.4}, "S 3p": {"electrons_per_atom": 4.6, "centre_eV": -2.66, "lower_mark_eV": -4.9, "upper_mark_eV": -1.0}}, "shares_within_0.3_eV_of_the_valence_band_top_percent": {"S 3p": 89, "La 4f": 3, "La 5d": 2, "Sn 5p": 2, "the rest": 4}, "shares_within_0.3_eV_of_the_conduction_band_bottom_percent": {"S 3p": 41, "Sn 5s": 33, "La 5d": 12, "La 4f": 3, "Sn 5p": 1, "the rest": 9}, "shares_of_the_highest_filled_state_percent": {"S 3p": 94, "La 4f": 2, "Sn 5p": 1, "La 5d": 1, "the rest": 3}, "shares_of_the_lowest_empty_state_percent": {"Sn 5s": 38, "S 3p": 34, "La 5d": 13, "La 4f": 3, "the rest": 12}}, "ground_state": {"method": "r²SCAN", "program": "our DFT code", "energy_above_hull_meV_per_atom": 0, "magnetic_order": "none"}, "notes_on_the_results": {"notes": ["Part of La 5d lies far down, among the s bands, which pull its lower mark down to −12.3 eV, and can pull its centre too, which comes out at −4.04 eV, so neither is given as a value.", "Part of Sn 5p lies far down, among the s bands, which pull its lower mark down to −12.9 eV, and can pull its centre too, which comes out at −6.18 eV, so neither is given as a value.", "The remaining notes are on the crystal's structure and ground state.", "In r²SCAN, a gap as narrow as this crystal's is often half the real one, or less."]}, "run_times": {"this_property": ["Our DFT code, r²SCAN single point with density of states (16 atoms, 84 k-points, 490-point k-mesh for the density of states): 18 s on 16 vCPUs (AMD EPYC)."]}}